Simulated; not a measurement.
{"formula": "Na2Y2NpSe6", "space_group": "C2/m", "property": "Mössbauer parameters", "of": {"nucleus": "237Np"}, "method": {"name": "r²SCAN+rVV10", "program": "dft", "known_error": "In our tests its isomer shifts missed 6 measured ones by 6 mm/s on average, of a range of 92."}, "notes": ["The parameters are for atoms at rest. They are calculated with harder PAW data than usual. Velocities are for the γ ray of 59.54 keV. The coupling is eQVzz, for the ground level's tabulated quadrupole moment Q of +3886 mb (Stone, IAEA, INDC(NDS)-0833, 2021).", "The isomer shift is against NpAl₂, from the density at the nucleus by a straight line that is fitted to the measured shifts of 6 sites. So few sites, of which only one is in a metal, make the known error itself unsure. The one of Np(VI) was missed by 16 mm/s when it was left out of the fit. We haven't compared this nucleus's calculated couplings with measured ones.", "Spin–orbit coupling is left out, which can move the gradients at and beside Np. In our tests it moved some heavy elements' by next to nothing, and Bi's in Bi₂Se₃ by over half.", "The gradients are those of the magnetic state, whose order, uneven filling of the orbitals or slight distortion can give a site a gradient or an asymmetry that the structure's symmetry forbids.", "The remaining notes are on the crystal's structure and ground state.", "A partly filled 5f shell has several states in r²SCAN, and a calculation can end in one that is up to 0.1 eV per atom above the lowest, with another gap and another ranking of the magnetic orders.", "The ground state's moments on neptunium are the spins alone, without the orbital moments that spin–orbit coupling brings. The real moments on neptunium, and their order, may be quite different, or they may vanish.", "r²SCAN puts the filled 5f levels of neptunium too high and the empty ones too low, so the real gap may be much wider than r²SCAN's.", "With spin–orbit coupling a gap in r²SCAN+rVV10 is usually too narrow, so it needn't be nearer the real one than the gap without.", "r²SCAN+rVV10 can choose the wrong magnetic order, or give one to a crystal that really has none."], "caution": "The crystal's structure or ground state is in some doubt; see the notes after the results.", "values": {"sites": {"Np": {"isomer_shift_mm_per_s": -1, "quadrupole_coupling_mm_per_s": null}}}, "structure": {"cell": {"a": 7.133, "b": 12.327, "c": 7.25, "beta": 109.17}, "sites": [["Na", "4g", 0, 0.1684, 0], ["Y", "4h", 0, 0.3339, 0.5], ["Np", "2c", 0, 0, 0.5], ["Se", "4i", 0.2511, 0, 0.2694], ["Se", "8j", 0.2414, 0.1654, 0.7308]], "relaxed_in": "r²SCAN+rVV10", "starting_structure": "a calculated one from the Alexandria database"}, "ground_state": {"method": "r²SCAN+rVV10", "program": "dft", "energy_above_hull_meV_per_atom": 35, "magnetic_order": "antiferromagnetic"}, "notes_on_the_results": {"notes": ["At Np the calculation gives a quadrupole coupling eQVzz of +16.56 mm/s, from Vzz = +8.47 at 67° to its shortest bond (to Se) and η = 0.51, with Vzz in 10²¹ V/m².", "No quadrupole coupling is given as a value, since the f shell may be partly filled, and this calculation can't be relied on for which of its orbitals are filled.", "No hyperfine field is given, since at Np it usually comes mostly from the 5f electrons' orbital moment, which needs spin–orbit coupling.", "The remaining notes are on the crystal's structure and ground state.", "The spins lie 7.1 Å or more apart and hardly couple, so they would be paramagnetic at all but the lowest temperatures.", "The ground state's band edges weren't searched for again with spin–orbit coupling, so its gap with that may be too wide."]}, "run_times": {"this_property": ["r²SCAN+rVV10 single point with electric field gradients (22 atoms, 80 k-points, spin-polarised, 800 eV cutoff): 4.1 min on 16 vCPUs (AMD EPYC)."]}}